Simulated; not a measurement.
{"step": "Al(N(CH3)2)2* → Al(N(CH3)2)* + N(CH3)2*", "covered_by": "O*, 20 in the cell, or 13.7 a nm²", "face": "θ-CuAl₂(001)", "about": "Part of a network of reactions for the thermal atomic layer deposition of CuAl2 on itself. The slab was cut from the crystal at rev-vdW-DF2's lattice (a = 6.044, c = 4.870 Å), and is 7.1 Å thick, with its lowest 55% of atoms held and Al outermost. In rev-vdW-DF2 it had the lowest surface energy of 29 endings of 9 low-index faces that aren't polar, each in its smallest cell, at chemical potentials midway between those of the film's equilibria with its two neighbouring solids. In rev-vdW-DF2's tests of this slab with Cl, CO and an adatom, a finer k-mesh than the energies' moved an energy of adsorption by up to 0.07 eV (5.8%), a wider cell (where the site was the same) by 0.02 eV (1.8%), and more held layers by 0.10 eV (8.0%), where the percentages are of those energies' mean size. The film is taken to be this form of the crystal, though it may grow in another, or be amorphous.", "method": "Plane-wave PAW DFT in our DFT code. rev-vdW-DF2 made the structures and vibrations, from starts that learned potentials proposed, and r²SCAN+rVV10, optB88-vdW and RPBE are single points on those structures. optB88-vdW is close kin to rev-vdW-DF2, so their agreement shows little. RPBE has no dispersion, so it binds large fragments too weakly, to the slab and to each other. A star marks what is adsorbed. Energies are electronic, with no zero-point energy unless they say so. PET-MAD ran with D3 dispersion. The slab is Al64Cu24, with its lowest 48 atoms held, in a cell of 1.46 nm² by 27.5 Å, with a dipole correction. Its k-mesh is 3×3 for structures and 3×3 for energies, which are extrapolated from a Gaussian smearing of 0.2 eV. Each energy had a search for lower electronic states. rev-vdW-DF2's also tested for a magnet, and the other methods have spin only where it found one. In a bond or a structure the slab's atoms are marked (s) and the layer's (l), and z is from the slab's highest atom under the layer alone. Atoms count as bonded within 1.22 times the sum of their covalent radii plus 0.1 Å, and hollows of different stacking aren't told apart. Wavenumbers are with the slab held still, so by the reduced mass the stretch of a bond to one of its atoms is too low, by up to about half where that atom is much the lighter. The layer is held still too, so the stretch of a heavy atom's bond to one of its light atoms can be several times too low. The layer's copies are spectators, and whatever the equation names is added to them. Every structure has that same count, which stay whole on the slab but are arranged anew, and its energy is taken against the layer alone, as its own search arranged it, which needn't be the lowest way. What is added can squeeze the spectators into the rest of a small cell, which can cost more than on a wide face at this coverage. Only a metal atom that is added, bare or in a complex, may bond to spectators, and not if one of its ligands is their like. Any other bond to one counts as another species, and so as another step. Whether such a layer would form, or last at a process's temperature, isn't tested here. Each reactant and product is at its lowest found, in a cell of its own with the whole layer.", "the_layer_alone_in_rev-vdW-DF2": {"copies_by_their_bonds": {"O to 3 Al": 12, "O to 2 Al and 1 Cu": 6, "O to 2 Al": 2}, "copies_under_a_slab_atom": 3, "it_rebuilds_the_face": "It moves atoms of the slab by up to about 1.8 Å."}, "search": "The learned potential PET-MAD began 18 scans and 40 guesses with the bonds half made, tried tops in 64 further arrangements of the spectators, and refined the lowest. DFT tried 1 of its lowest paths, and a lower one may exist. Moves between sites, of the spectators too, are taken to be faster than the step.", "known_errors": ["Against 15 barriers of small molecules on Ru, Rh, Ir and NiAl, derived from measurements (three are those of functionals that match molecular beams, one of them RPBE), the mean absolute error was 0.41 eV (46% of the mean size) in rev-vdW-DF2, 0.50 (55%) in r²SCAN+rVV10, 0.35 (39%) in optB88-vdW and 0.16 (18%) in RPBE. On average rev-vdW-DF2 put the 7 from the gas 0.56 eV (77%) too low, the 5 splittings on the surface 0.29 eV (31%) too low and the 3 recombinations 0.28 eV (22%) too high. In rev-vdW-DF2, 29 differences between them of over 0.2 eV (0.87 on average) were 58% off, and 86% had the right sign. So rev-vdW-DF2 missed our pass mark (0.2 eV and 25%, with differences under 50% off and 85% right in sign). RPBE met it. Trends between faces are barely tested. No measured case had a halogen, a precursor or a large ligand, or was on Mo or a silicide.", "In all 26 whole reactions that were checked against tabulated enthalpies (of metal halides, carbonyls and RuO₄), all four methods put the way from the gaseous precursor to the film too far uphill, by a mean 1.6 to 1.9 eV a molecule (47% to 57% of the mean size). Their spread doesn't show this error, and how it's shared among the steps is unknown.", "That check is of clean faces. Among spectators only two values were checked, water's binding among O on Ru and CO's barrier to burning among O on Rh (with 0.44 of a layer, against the measured 0.5), and the mean absolute error was 0.18 eV (20% of the mean size) in rev-vdW-DF2, 0.33 (37%) in r²SCAN+rVV10, 0.18 (21%) in optB88-vdW and 0.27 (30%) in RPBE. These are too few for a pass.", "A lower arrangement may exist. A fragment that is no step's reactant has seldom had such a start.", "Of 161 random states and tops on covered faces, a search twice as long from another seed found one lower by over 0.1 eV for 29 (18%), by 1.12 eV at most, and only a higher one for 25. It found one for 1 of the 2 that had none.", "In 14 random cases with no spin in the narrower cells, VASP's r²SCAN+rVV10 gave the saddles' heights over their two ends within 0.008 eV of this program's on average (1.0% of their mean size), and 0.04 eV at worst."], "outcome": "The top is a saddle that was converged on DFT's forces, with a negative curvature along its mode. DFT relaxations from its two sides gave the structures before and after it. Those could stop at 0.05 eV/Å, so either may be a shelf and no true minimum.", "top_above_the_reactants_eV": {"covered": {"rev-vdW-DF2": 0.18, "r²SCAN+rVV10": 0.12, "optB88-vdW": 0.17, "RPBE": 0.12, "range": "0.06 eV, 41% of their mean size (0.06 eV without RPBE)"}, "clean": {"rev-vdW-DF2": 0.76, "r²SCAN+rVV10": 0.76, "optB88-vdW": 0.78, "RPBE": 0.85}}, "top_above_the_products_eV": {"covered": {"r²SCAN+rVV10": 0.6, "optB88-vdW": 0.7, "RPBE": 0.75}, "clean": {"rev-vdW-DF2": 0.46, "r²SCAN+rVV10": 0.61, "optB88-vdW": 0.34, "RPBE": 0.54}}, "reaction_energy_eV": {"covered": {"optB88-vdW": -0.53, "RPBE": -0.63, "signs": "agree"}, "clean": {"rev-vdW-DF2": 0.31, "r²SCAN+rVV10": 0.15, "optB88-vdW": 0.43, "RPBE": 0.31}}, "rise_of_the_top_from_the_clean_face_eV": {"rev-vdW-DF2": -1.5, "r²SCAN+rVV10": -1.95, "optB88-vdW": -1.65, "RPBE": -1.46, "range": "0.49 eV, 30% of their mean size (0.45 eV without RPBE)", "signs": "agree"}, "rates": {"about": "By transition-state theory, at kT/h over the highest in free energy of the top and the two sides, with no tunnelling, diffusion or count of equivalent paths. Where two fragments meet, a constant is per site, and is to be multiplied by both coverages. The adsorbate's atoms vibrate harmonically on a rigid slab, with imaginary modes and those under 50 cm⁻¹ raised to that, which understates the entropy of what is loosely bound. They leave out the layer's own vibrations and the entropy of its arrangements.", "°C": [200, 300, 400], "forward": {"rev-vdW-DF2_zero_point_change_to_the_top_eV": -0.05, "rev-vdW-DF2_prefactor_over_the_top_at_300_°C_per_s": "9.2e+12", "log10_rate_constant_per_s": {"rev-vdW-DF2": [11.5, 11.8, 12.0], "r²SCAN+rVV10": [12.1, 12.3, 12.4], "optB88-vdW": [11.6, 11.9, 12.1], "RPBE": [12.1, 12.3, 12.4], "range": [0.6, 0.5, 0.4], "range_without_RPBE": [0.6, 0.5, 0.4]}}, "backward": {"rev-vdW-DF2_zero_point_change_to_the_top_eV": -0.06, "rev-vdW-DF2_prefactor_over_the_top_at_300_°C_per_s": "5.3e+12", "log10_rate_constant_per_s": {"rev-vdW-DF2": [6.2, 7.4, 8.2], "r²SCAN+rVV10": [6.9, 8.0, 8.7], "optB88-vdW": [5.9, 7.1, 8.0], "RPBE": [5.3, 6.6, 7.6], "range": [1.6, 1.4, 1.1], "range_without_RPBE": [1.0, 0.9, 0.7]}}}, "in_rev-vdW-DF2": {"apart": {"Al(N(CH3)2)2*": "Al to 2 Al; N to 1 Al; Al to a spectator's O (×2)", "Al(N(CH3)2)*": "Al to 3 Al; Al to a spectator's O (×3)", "N(CH3)2*": "N to 2 Al"}, "along_the_path": {"before": {"eV_against_the_top_on_the_structures_mesh": -0.17, "parting_Al1–N6_Å": 2.0, "bonded": "Al to 2 Al; N to 1 Al; Al to a spectator's O (×2)"}, "top": {"eV_against_the_top_on_the_structures_mesh": 0.0, "parting_Al1–N6_Å": 2.59, "bonded": "Al to 4 Al; N to 1 Al; Al to a spectator's O (×3)"}, "after": {"eV_against_the_top_on_the_structures_mesh": -0.11, "parting_Al1–N6_Å": 3.49, "bonded": "Al to 3 Al; N to 1 Al; Al to a spectator's O (×3)"}}, "at_the_top": {"bonds_to_the_slab_Å": {"Al1–Al(s)": [2.84, 2.98, 3.08, 3.11], "N6–Al(s)": [1.84]}, "own_bonds_Å": {"C2–N6": 1.47, "N6–C7": 1.46, "Al1–N15": 1.81, "C11–N15": 1.45, "N15–C16": 1.45}, "bader_charge_e": 0.93, "bader_charges_e": {"Al1": 2.49, "C2": 0.33, "N6": -1.4, "C7": 0.34, "C11": 0.36, "N15": -1.38, "C16": 0.37}, "work_function_eV": {"the_layer_alone": 4.54, "with_it": 4.39}, "wavenumbers_cm-1": "29 46 77 84 105 133 145 179 202 221 233 236 243 265 295 302 369 409 479 518 648 942 972 1047 1058 1077 1079 1120 1127 1130 1159 1237 1248 1391 1397 1410 1415 1420 1422 1423 1435 1447 1452 1463 1468 2808 2816 2858 2862 2867 2875 2910 2928 2963 2968 3004 3018", "to_the_nearest_spectators_Å": ["Al1–O(l) 1.80", "Al1–O(l) 1.83", "Al1–O(l) 2.00"], "structure_Å": "Al1 0.00 0.00 0.85; C2 1.83 2.18 2.66; H3 1.19 2.94 2.18; H4 2.74 2.70 3.03; H5 1.28 1.78 3.52; N6 2.18 1.12 1.71; C7 3.09 0.17 2.35; H8 3.40 -0.62 1.65; H9 2.59 -0.32 3.21; H10 4.00 0.67 2.73; C11 -1.53 -0.74 3.08; H12 -1.43 -0.63 4.18; H13 -2.62 -0.82 2.86; H14 -1.08 -1.71 2.81; N15 -0.90 0.36 2.38; C16 -1.48 1.63 2.76; H17 -2.58 1.66 2.57; H18 -1.34 1.83 3.84; H19 -1.03 2.46 2.20; Al(s) 2.13 -1.29 -0.96; Al(s) 2.34 1.61 -0.06; Al(s) -0.36 -2.55 -0.36; Al(s) -0.53 1.69 -1.70; O(l) 0.97 -1.45 0.42; O(l) 0.56 1.24 -0.37; O(l) -1.42 -1.05 -0.10"}}, "doubts": ["Some of these results are doubtful; see the notes after them."], "notes_on_the_results": {"doubts": ["Al(N(CH3)2)2*, with the layer, moves an atom of the slab by about 2.09 Å, so it doesn't simply lie on the face as that was cut.", "Al(N(CH3)2)*, with the layer, moves an atom of the slab by about 2.0 Å, so it doesn't simply lie on the face as that was cut.", "N(CH3)2*, with the layer, moves an atom of the slab by about 1.86 Å, so it doesn't simply lie on the face as that was cut.", "On a rigid slab the saddle has no imaginary mode, so its lowest one is left out of the rates.", "The top, with the layer, moves an atom of the slab by about 2.14 Å, so it doesn't simply lie on the face as that was cut.", "The top is taken against the reactant's rearranged layer too.", "The clean face's top moves an atom of the slab by 0.78 Å, so it doesn't simply lie on the face as that was cut."]}, "run_times": ["a search for a fragment's layers with the learned potential PET-MAD (120 atoms): 2,505 s on 16 vCPUs (AMD EPYC).", "anneals by molecular dynamics, and relaxations with a learned potential, and not DFT (108 atoms): 103 s on one shared H100.", "relaxations with a learned potential, and not DFT (108 atoms): 1 s on one shared H100.", "rev-vdW-DF2 relaxation of a slab in our DFT code, 5 runs (108 atoms): 88 to 479 s each on 16 vCPUs (AMD EPYC, Intel Xeon).", "rev-vdW-DF2 single point on a slab in our DFT code, with a search for lower electronic states, 6 runs (108 to 127 atoms): 48 to 991 s each on 16 vCPUs (AMD EPYC, Intel Xeon).", "a search for a fragment's poses with the learned potential PET-MAD (107 atoms): 696 s on 16 vCPUs (AMD EPYC).", "a search for a step's saddles with the learned potential PET-MAD, 2 runs (107 to 127 atoms): 1,128 to 3,422 s each on 16 vCPUs (AMD EPYC, Intel Xeon).", "a search for a fragment's poses among spectators with the learned potential PET-MAD (127 atoms): 1,673 s on 16 vCPUs (Intel Xeon).", "rev-vdW-DF2 search for a saddle and its ends in our DFT code, with the learned potential PET-MAD choosing the steps (127 atoms): 1,189 s on 16 vCPUs (Intel Xeon).", "r²SCAN+rVV10 single point on a slab in our DFT code, with a search for lower electronic states, 3 runs (108 to 127 atoms): 226 to 445 s each on 16 vCPUs (AMD EPYC, Intel Xeon).", "optB88-vdW single point on a slab in our DFT code, with a search for lower electronic states, 3 runs (108 to 127 atoms): 58 to 181 s each on 16 vCPUs (AMD EPYC, Intel Xeon).", "RPBE single point on a slab in our DFT code, with a search for lower electronic states, 3 runs (108 to 127 atoms): 58 to 86 s each on 16 vCPUs (AMD EPYC, Intel Xeon).", "rev-vdW-DF2 force constants of an adsorbate by finite differences in our DFT code, 4 runs (127 atoms): 746 to 1,255 s each on 16 vCPUs (AMD EPYC)."]}